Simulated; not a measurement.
{"formula": "Ba3Ta2Se9", "space_group": "P2_1/c", "property": "relaxed structure and ground state", "method": {"name": "PBEsol", "program": "VASP 6.6.1", "in_general": "The crystal is relaxed with density functional theory in VASP, a plane-wave PAW code, using PBEsol, a GGA functional, with spin. DFT starts from a learned potential's guess (PET-MAD or PET-OMat) where that lies near the starting structure, and from the starting structure too where the guess goes far. A few collinear magnetic orders are tried wherever a moment survives, and the relaxation keeps the starting symmetry unless such an order lowers it. All this is at 0 K, for perfectly ordered crystals, without zero-point energy, spin–orbit coupling, a Hubbard U or long-range dispersion forces. VASP gives the energies, forces and stresses, and our own optimiser moves the atoms and the cell, with the stress corrected for the finite cutoff."}, "values": {"volume_Å3_per_atom": 27.62, "density_g_per_cm3": 6.37, "formation_energy_eV_per_atom": -1.287, "band_gap_eV": 1.08, "least_direct_gap_eV": 1.08, "magnetic_order": "none"}, "structure": {"cell": {"a": 7.252, "b": 12.325, "c": 17.451, "beta": 97.35}, "sites": [["Ba", "4e", 0.2358, 0.0907, 0.0825], ["Ba", "4e", 0.2489, 0.0586, 0.4185], ["Ba", "4e", 0.258, 0.7497, 0.7474], ["Ta", "4e", 0.2144, 0.0639, 0.8497], ["Ta", "4e", 0.2747, 0.066, 0.6535], ["Se", "4e", -0.0022, 0.0243, 0.2534], ["Se", "4e", 0.0193, 0.6491, 0.582], ["Se", "4e", 0.0014, 0.1923, 0.6168], ["Se", "4e", 0.1968, 0.5879, 0.0702], ["Se", "4e", 0.2351, 0.2313, 0.7521], ["Se", "4e", 0.3197, 0.578, 0.4385], ["Se", "4e", 0.4561, 0.2146, 0.8799], ["Se", "4e", 0.5029, 0.5098, 0.2583], ["Se", "4e", 0.487, 0.1631, 0.5802]], "relaxed_in": "PBEsol", "starting_structure": "a measured one from the Crystallography Open Database", "before_relaxation": {"space_group": "P2_1/c", "cell": {"a": 7.358, "b": 12.374, "c": 17.593, "beta": 97.36}, "sites": [["Ba", "4e", 0.2377, 0.0887, 0.084], ["Ba", "4e", 0.2449, 0.0703, 0.4203], ["Ba", "4e", 0.246, 0.7416, 0.7472], ["Ta", "4e", 0.2196, 0.0565, 0.8505], ["Ta", "4e", 0.2747, 0.0656, 0.6539], ["Se", "4e", 0.0017, 0.025, 0.2511], ["Se", "4e", 0.0022, 0.6521, 0.582], ["Se", "4e", 0.0106, 0.1902, 0.6153], ["Se", "4e", 0.2022, 0.5868, 0.0711], ["Se", "4e", 0.256, 0.2295, 0.7588], ["Se", "4e", 0.3127, 0.5838, 0.4398], ["Se", "4e", 0.4675, 0.2045, 0.8821], ["Se", "4e", 0.4916, 0.5177, 0.2596], ["Se", "4e", 0.4952, 0.1578, 0.585]]}}, "measured": ["Measured at an unlisted temperature: a = 7.358 Å, b = 12.374 Å, c = 17.593 Å and β = 97.36° (Chung and Lee, Inorganic Chemistry, 2013; COD 4337480). The relaxed volume is 2.6% smaller. In the measured cell, the relaxed fractional coordinates put every atom within 0.19 Å of its measured place. One Se atom's nearest Se in the measured crystal lies at 2.95 Å, and in the relaxed one those two lie 2.77 Å apart. Either the calculation or the measurement may be at fault, since published coordinates are often much less sure than the cell."], "notes_on_the_results": {"notes": ["Relaxed Ba₃Ta₂Se₉: space group P2_1/c, 56 atoms in the primitive cell, 27.62 Å³ per atom, 6.37 g/cm³", "Neighbours: Ba1 has 10 Se at 3.27 to 4.00 Å [2 more Se at 4.34 to 4.38 Å]. Ba2 has 11 Se at 3.23 to 4.09 Å and 3 Ta (1 at 4.08, 1 at 4.12 and 1 at 4.14 Å) [1 more Se at 4.42 Å]. Ba3 has 12 Se at 3.26 to 3.93 Å [distorted BaSe₁₂ anticuboctahedron]. Ta1 and Ta2 have 6 Se at 2.40 to 2.93 Å [TaSe₆ octahedron, uneven bonds, angles 59 to 106°]. Se1 and Se8 have 2 Ta (1 at 2.47 to 2.49 and 1 at 2.93 Å) (80 to 81° apart) and 4 Ba at 3.23 to 3.88 Å. Se2 has 1 Ta at 2.43 Å and 4 Ba (3 at 3.29 to 3.40 and 1 at 4.09 Å). Se3 has 1 Ta at 2.54 Å, 1 Se at 2.77 Å (Ta–Se–Se 61°) and 3 Ba (1 at 3.27, 1 at 3.29 and 1 at 3.60 Å). Se4 has 1 Ta at 2.41 Å and 4 Ba at 3.27 to 4.02 Å. Se5 has 2 Se at 2.58 and 2.77 Å, 2 Ta at 2.69 and 2.71 Å and 4 Ba (1 at 3.58, 2 at 3.68 and 1 at 3.88 Å). Se6 has 1 Ta at 2.40 Å and 4 Ba (2 at 3.29 to 3.38 and 2 at 3.93 to 4.00 Å). Se7 has 1 Ta at 2.56 Å, 1 Se at 2.58 Å (Ta–Se–Se 63°) and 2 Ba at 3.26 and 3.28 Å. Se9 has 1 Ta at 2.44 Å and 4 Ba at 3.34 to 3.54 Å. The shortest Ta–Ta distance is 3.51 Å.", "DFT ends in this structure both from the starting structure and from a learned potential's guess.", "Formation energy: −1.287 eV per atom, from bcc Ba (space group Im-3m), bcc Ta (space group Im-3m) and trigonal Se (space group P3_121).", "Magnetism: no moments survive from a start with parallel spins.", "Band gap (PBEsol): 1.08 eV, direct, at Γ."]}, "run_times": {"this_calculation": ["The learned potential PET-MAD, first guess at the structure, which DFT may not use (56 atoms): 14 s on 4 vCPUs (AMD EPYC).", "VASP, PBEsol single point, 3 runs (56 atoms): from 8.1 min (4 k-points, spin-polarised, light settings) to 18 min (16 k-points) on 32 vCPUs, summing to 34 min.", "The learned potential PET-OMat, finite-difference Hessian to precondition DFT's relaxation, 2 runs (56 atoms): 18 to 40 s each on 4 vCPUs (AMD EPYC).", "VASP, PBEsol relaxation, 2 runs (56 atoms, 4 k-points): 27 min (5 steps) and 52 min (6 steps) on 32 vCPUs.", "VASP, PBEsol single point with band energies (56 atoms, 8 k-points, bands at 44 k-points): 43 min on 32 vCPUs (AMD EPYC).", "Together these used 83 vCPU-hours."]}}